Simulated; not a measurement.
{"formula": "Ta2Pt3Se8", "space_group": "Pbam", "property": "point defect", "of": {"defect": "Br on Se's site", "site": ["Se", "4h", 0.0667, 0.3747, 0.5]}, "method": {"name": "DD-RSH-CAM supercell at one k-point, with the atoms held where r²SCAN left them after a search in PBEsol, and corrected for its size", "program": "VASP 6.6.1, with our DFT code for the band gap and the permittivities, our DFT code for the step to the valence-band top, and pydefect 0.10.1 for the correction", "known_error": "Seventeen donors' levels were 0.19 eV from measured ones on average, but the six deeper than 0.1 eV were 0.4 off and the worst 1.7. Any check of this hybrid's levels against measurement, here or in the notes, used r²SCAN's step from the supercell's highest filled level to the valence-band top. None was repeated with the hybrid's own step, which is used here. That step is calculated in our DFT code, and is taken to be the same in VASP."}, "notes": ["Only the nearest neighbours are listed, so longer bonds may be left out."], "caution": "Some of these results are doubtful; see the notes after them.", "values": {"host_band_gap_eV": 1.19, "stable_charges": [1, 0], "further_charges_may_be_stable": true, "transition_levels": [{"charges": "+1/0", "above_valence_band_eV": null, "below_conduction_band_eV": null}]}, "structure": {"cell": {"a": 11.07, "b": 15.297, "c": 3.587}, "sites": [["Pt", "2a", 0, 0, 0], ["Pt", "4g", 0.1441, 0.2778, 0], ["Ta", "4h", 0.2006, 0.8749, 0.5], ["Se", "4g", 0.0308, 0.8418, 0], ["Se", "4g", 0.2216, 0.9996, 0], ["Se", "4h", 0.0667, 0.3747, 0.5], ["Se", "4h", 0.2347, 0.7085, 0.5]], "relaxed_in": "r²SCAN", "starting_structure": "a calculated one from the Materials Project"}, "ground_state": {"method": "r²SCAN", "program": "our DFT code", "energy_above_hull_meV_per_atom": 0, "magnetic_order": "none"}, "notes_on_the_results": {"notes": ["Charges from +1 to −1 were calculated, in a supercell of 78 atoms whose images lie 10.8 Å apart. There, at one mean-value k-point, away from Γ, VASP relaxed 13 defect structures with PBEsol, and then, with r²SCAN, the best at each charge that the defect held. A relaxation stops, often at its first step in the second functional, once it is predicted to gain under 4 meV more in the first or 8 meV in the second, and that gain is counted. One that runs out of steps may have up to 50 meV left. The size correction (after Kumagai and Oba) uses a static permittivity of 11.7 to 18.6 by axis. Of three sites it is on the one that is lowest at a charge of +1, by 0.01 and 0.17 eV in PBEsol. Its other charges were started only there, and on another site its levels may differ. Of the four sites that Se has, only three were calculated.", "VASP then ran DD-RSH-CAM on four of the defect's structures and on the perfect cell, with the atoms held. Those are the states that were stable in r²SCAN or might become so, and the hybrid hasn't tested any other charge. The valence-band top is the perfect cell's highest level, moved by DD-RSH-CAM's own step from its k-point to the true top, and the gap of 1.2 eV is DD-RSH-CAM's by our DFT code. These values leave out spin–orbit coupling, which narrows the ground state's gap by 0.05 eV. The step from the perfect cell's highest filled level to the valence-band top is 0.14 eV, by two DD-RSH-CAM runs in our DFT code on r²SCAN's structures: the perfect supercell at its one k-point, and the crystal's own cell on a k-mesh. Having only one k-point shifts that level, usually downwards through the exact exchange, and counting the step from it cancels that error. DD-RSH-CAM's share of exact exchange falls from 100% at short range to 9% at long range, which is the inverse of the crystal's electronic permittivity, and is half way between at 0.4 Å. Where a band edge is made of d levels whose shell isn't full, DD-RSH-CAM's gap can be far too wide: by 1 to 3 eV in the monoxides from MnO to NiO (Liu et al., 2020, J. Phys.: Condens. Matter 32, 015502). In our tests it is 0.7 eV too wide in TiO₂, whose shell is empty, and in LiCoO₂, whose cobalt has no moment, it is 6.5 eV where HSE06 gives 4.2.", "As the Fermi level rises through the gap, the defect's charge goes from +1 to 0. (+1/0) isn't settled: at a charge of 0, the study in r²SCAN, with self-interaction taken out, traps its electron, and the hybrid binds it less than that study does, and by under 0.6 eV if at all, on a structure from that study. It isn't known whether the defect can turn negative.", "Counting from the valence-band top, the study from r²SCAN's energies, in HSE06's gap of 1.2 eV, has (+1/0) at 0.85 eV. That puts (+1/0) 0.32 eV below HSE06's conduction-band bottom. That study's energy at a charge of 0 isn't plain r²SCAN's, whose self-interaction tends to spread a carrier. The trapped electron's energy is taken from its orbital, as calculated in the same structure without that carrier. Not all of that study's levels are settled.", "At a charge of +1, it has 2 Pt at 2.56 Å and 1 Ta at 2.71 Å, where Se had 2 Pt at 2.48 Å and 1 Ta at 2.58 Å.", "With self-interaction taken out, the study in r²SCAN traps an electron 0.32 eV from the conduction-band bottom, at a charge of 0. Methods can differ by half an eV or more on such a carrier, even on one structure.", "These further numbers aren't settled. A state at a charge of 0 isn't counted, since a carrier is bound less than in r²SCAN with its self-interaction taken out. If it is counted, then by DD-RSH-CAM's own states, at +1, 0 and −1, (+1/0) lies 0.14 eV below the conduction-band bottom.", "No starting structure put a second electron into the first one's distortion, so a state with two may lie lower than any here, which would deepen its level or add one.", "The remaining notes are on the crystal's structure and ground state.", "At its size, the gap in r²SCAN is typically 20 to 40% too narrow, by our tests, and can be under half the real one."]}, "run_times": {"this_property": ["Our DFT code, r²SCAN DFPT permittivity and Born charges with their ground state (26 atoms, 40 k-points, further k-points of its own for the field's response): 10 s on one H100 GPU.", "Our DFT code, RPA@r²SCAN dielectric matrix at one q-point with its ground state (26 atoms, 3 k-points, 2,534 empty bands, 100 eV screening cutoff): 3.3 min on 16 vCPUs (AMD EPYC).", "Our DFT code, DD-RSH-CAM single point, 2 runs (26 atoms, 24 k-points): 3.5 to 5.7 min each on 32 vCPUs (AMD EPYC).", "Our DFT code, DD-RSH-CAM's screened stand-in single point with band energies (26 atoms, 24 k-points, bands at 2 k-points): 6.4 min on 32 vCPUs (AMD EPYC).", "Our DFT code, r²SCAN single point (26 atoms, 20 k-points): 24 s on 4 vCPUs (AMD EPYC).", "Our DFT code, HSE06 single point with band energies (26 atoms, 24 k-points, bands at 2 k-points): 5.2 min on 32 vCPUs (AMD EPYC).", "Our DFT code, HSE06 single point (26 atoms, 24 k-points): 4.2 min on 32 vCPUs (AMD EPYC).", "Our DFT code, r²SCAN single point with band energies (26 atoms, 32 k-points, bands at 4 k-points): 42 s on 4 vCPUs (AMD EPYC).", "Our DFT code, r²SCAN DFPT Γ-point phonons, permittivity and Born charges with their ground state (26 atoms, 40 k-points, further k-points of its own for the field's response): 15 s on one H100 GPU.", "pydefect, finite-size charge corrections, 20 runs: 2 to 4 s each on 4 vCPUs (Intel Xeon), summing to 47 s.", "Our DFT code, DD-RSH-CAM single point of the perfect supercell for the step to the valence-band top (78 atoms, 1 k-point): 5.9 min on 16 vCPUs (Intel Xeon).", "Our DFT code, DD-RSH-CAM single point with band edges for the step to the valence-band top (26 atoms, 42 k-points): 9.2 min on 16 vCPUs (Intel Xeon).", "Its runs, timed or not, include those on the perfect crystal, and the semilocal search for the defect's structures."]}}